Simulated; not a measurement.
{"formula": "Cs3WF6", "space_group": "P4/mnc", "property": "orbital make-up of the electronic states", "method": {"name": "r²SCAN+U (U = 3 eV on W), with Löwdin's projections of the states", "program": "our DFT code", "known_error": "In our tests on eleven compounds of Cr to Ni, VASP's U, which acts on other orbitals than our DFT code's, gave the d states 1 to 9 points more of the valence edge, in one made the lowest empty state another band's, and moved the d states' centre up by up to 0.4 eV and the anion's p down by up to 0.6 in the five where those were compared, while another choice of orbitals often changes a share by 10 to 60% of itself."}, "notes": ["Our DFT code projects the states on free atoms' orbitals, made orthogonal by Löwdin's method, and our own script averages over energy, so counts and shares are approximate.", "A shell's centre is the mean energy of the middle 80% of its filled states, over all its element's atoms, and its marks are the means around their 10% and 90% points. Its count includes its share of the bonds, so a formally empty shell has one too.", "What a shell has below the lowest energy that is counted, as in the 2s bands of N, O and F, is left out, so its count can be short.", "Energies are from the valence-band top, and states are counted down to −12 eV, or −17 for Cs 5p. A shell may have gaps between its marks, so its centre is a mean and needn't be a level. Weight in a distant band can pull a mark far out, and the centre too.", "The U lowers the filled states of the shell that it acts on and raises the empty ones, so these figures depend on its size.", "The shares of the highest filled and the lowest empty state are means over any states that are degenerate with them. Those within 0.3 eV can differ, since a flatter band nearby can outweigh that state.", "The empty d shell of Cs isn't projected on, so the other atoms' shares take in part of that weight.", "These states are calculated without spin–orbit coupling, which would split Cs 5p and W 5d.", "The remaining notes are on the crystal's structure and ground state.", "The gap in r²SCAN+U may be too narrow, but a U on Mo or W can also open a gap in a crystal that is really a metal.", "The magnetic orders were compared without spin–orbit coupling, which is strong on W, and can change which is lowest.", "r²SCAN+U can choose the wrong magnetic order, or give one to a crystal that really has none."], "caution": "Some of these results are doubtful; see the notes after them.", "structure": {"cell": {"a": 6.723, "c": 9.898}, "sites": [["Cs", "2a", 0, 0, 0], ["Cs", "4d", 0, 0.5, 0.25], ["W", "2b", 0, 0, 0.5], ["F", "4e", 0, 0, 0.289], ["F", "8h", 0.2225, 0.363, 0]], "relaxed_in": "r²SCAN+U (U = 3 eV on W)", "starting_structure": "a calculated one from the Alexandria database"}, "values": {"filled_shells": {"Cs 5p": {"electrons_per_atom": 6.0, "centre_eV": -8.51, "lower_mark_eV": -8.9, "upper_mark_eV": -7.3}, "W 5d": {"electrons_per_atom": 3.8, "centre_eV": -2.41, "lower_mark_eV": -6.0, "upper_mark_eV": 0.0}, "F 2p": {"electrons_per_atom": 5.7, "centre_eV": -4.8, "lower_mark_eV": -6.1, "upper_mark_eV": -4.1}}, "shares_within_0.3_eV_of_the_valence_band_top_percent": {"W 5d": 72, "F 2p": 26, "the rest": 2}, "shares_within_0.3_eV_of_the_conduction_band_bottom_percent": {"F 2p": 1, "the rest": 98}, "shares_of_the_highest_filled_state_percent": {"W 5d": 71, "F 2p": 27, "the rest": 2}, "shares_of_the_lowest_empty_state_percent": {"F 2p": 1, "the rest": 99}, "other_spins_edge_below_the_valence_band_top_eV": 3.9, "other_spins_edge_above_the_conduction_band_bottom_eV": 0.23, "top_and_bottom_have_opposite_spins": false}, "ground_state": {"method": "r²SCAN+U", "program": "our DFT code", "energy_above_hull_meV_per_atom": 11, "magnetic_order": "ferromagnetic", "kind_of_order_is_decided_in_this_method": false}, "notes_on_the_results": {"notes": ["The highest energy at which Cs 5p holds most of the states is −8.08 eV, and the next band begins 1.65 eV above that.", "The rest of the states lies in shells that aren't named, such as most elements' outer s, or in no orbital, as between the atoms. At the conduction-band bottom it is so large that the named shells are a poor description. Most metals' empty p shells aren't projected on, so their neighbours' counts and shares take in part of that weight.", "The remaining notes are on the crystal's structure and ground state.", "The lowest calculated mixture of competing phases rests on the fitted energy of W, with which that metal's compounds are usually off by 0.1 eV for each of its atoms, and seldom by over 0.3. Alloys and other metal-rich compounds of W are left out in r²SCAN+U, and one of them might lower the mixture.", "The magnetic order is undecided, since the lowest states are too close to rank with confidence.", "The gap depends on the order: in r²SCAN+U and on the same k-points, another state, with opposed spins and no net moment, has a gap that is 0.11 eV wider."]}, "run_times": {"this_property": ["Our DFT code, r²SCAN+U single point with density of states (20 atoms, 48 k-points, 486-point k-mesh for the density of states, spin-polarised): 77 s on 16 vCPUs (Intel Xeon)."]}}